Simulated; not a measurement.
{"formula": "C10H18Cu3N4O16P4", "space_group": "P-1", "property": "band gap and magnetic moments under pressure", "method": {"name": "r²SCAN+rVV10, from cells of slightly less and more volume with the shape and atoms relaxed, at 0 K", "program": "dft", "known_error": "In our tests of r²SCAN on nine mostly stiff crystals without moments, the gap's dE/d ln V was on average 1.0 eV from the measured one and its dE/dP 7 meV per GPa, though a soft crystal's error per GPa can be many times that, and those tests say nothing of a magnet's slopes."}, "notes": ["Its molecules, chains or layers are only weakly bound to one another, so the modulus, and any slope per GPa, is rough.", "The remaining notes are on the crystal's structure and ground state.", "r²SCAN binds monovalent Cu in oxides too weakly against divalent Cu and the metal, by about 0.1 eV for each Cu atom in our test against measurement. So it makes Cu₂O unstable against CuO and Cu, though the real one is stable.", "Without a U, the gap in r²SCAN+rVV10 of a compound with moments on an open d shell can be several times too narrow.", "r²SCAN+rVV10 can choose the wrong magnetic order, or give one to a crystal that really has none."], "caution": "Some of these results are doubtful; see the notes after them.", "structure": {"cell": {"a": 7.274, "b": 8.136, "c": 9.509, "alpha": 105.23, "beta": 107.3, "gamma": 100.9}, "sites": [["N", "2i", 0.143, 0.4171, 0.9035], ["N", "2i", 0.2704, 0.6326, 0.8377], ["H", "2i", -0.0199, 0.0033, 0.6933], ["H", "2i", 0.0438, 0.5655, 0.6126], ["H", "2i", 0.1119, 0.724, 0.3116], ["H", "2i", 0.1266, 0.3387, 0.971], ["H", "2i", 0.2138, 0.0575, 0.7314], ["H", "2i", 0.3081, 0.5825, 0.5223], ["H", "2i", 0.3108, 0.8918, 0.8476], ["H", "2i", 0.4085, 0.6232, 0.0679], ["H", "2i", 0.4755, 0.1539, 0.0379], ["Cu", "1a", 0, 0, 0], ["Cu", "2i", 0.4188, 0.2455, 0.5675], ["C", "2i", 0.0192, 0.3891, 0.7537], ["C", "2i", 0.0981, 0.5267, 0.7129], ["C", "2i", 0.2932, 0.5649, 0.9527], ["C", "2i", 0.4006, 0.7989, 0.8493], ["C", "2i", 0.4841, 0.7833, 0.718], ["P", "2i", 0.3357, 0.3491, 0.2735], ["P", "2i", 0.3786, 0.9907, 0.2633], ["O", "2i", 0.1111, 0.032, 0.7751], ["O", "2i", 0.1539, 0.2487, 0.1225], ["O", "2i", 0.2137, 0.9098, 0.1015], ["O", "2i", 0.2933, 0.3667, 0.4254], ["O", "2i", 0.2953, 0.0212, 0.3959], ["O", "2i", 0.3286, 0.7122, 0.5655], ["O", "2i", 0.4345, 0.5296, 0.2682], ["O", "2i", 0.4723, 0.1198, 0.7179]], "relaxed_in": "r²SCAN+rVV10", "starting_structure": "a measured one from the Crystallography Open Database"}, "values": {"gap_slope_with_pressure_meV_per_GPa": -47.2, "gap_slope_with_log_volume_eV": 1.81, "least_direct_gap_slope_with_log_volume_eV": 0.1, "log_moment_slope_with_log_volume": 0.02, "hydrostatic_bulk_modulus_GPa": 38.3}, "ground_state": {"method": "r²SCAN+rVV10", "program": "dft", "energy_above_hull_meV_per_atom": 209, "band_gap_eV": 1.72, "magnetic_order": "ferrimagnetic", "kind_of_order_is_decided_in_this_method": false}, "notes_on_the_results": {"notes": ["With 2% less and more volume (steps of 0.02 in ln V), and the shape and atoms relaxed, in the same magnetic order, the pressure changes by +0.82 and −0.71 GPa, which is a bulk modulus of 38.3 GPa. Each 1% of volume changes a by 0.61%, b by 0.15% and c by 0.48%, and the angles too.", "The r²SCAN+rVV10 gap changes by −36 meV when squeezed and by +36 meV when stretched, so dE/d ln V is 1.81 eV and dE/dP is −47.2 meV per GPa.", "The least direct gap changes by −2 meV when squeezed and by +2 meV when stretched, so its dE/d ln V is 0.10 eV and its dE/dP is −2.7 meV per GPa.", "The integral of the spin density's size, which is 0.06 μB per atom, changes by −0.05% when squeezed and by +0.04% when stretched, so d ln m/d ln V is 0.02. The net moment doesn't change.", "A slope of under 1 eV in the volume is within the method's error, so even its sign is unsure.", "The remaining notes are on the crystal's structure and ground state.", "The magnetic order is undecided, since the lowest states are too close to rank with confidence."]}, "run_times": {"this_property": ["r²SCAN+rVV10 relaxation in a fixed cell, 11 runs (55 atoms, 84 k-points, spin-polarised): from 97 s (4 steps) to 4.3 min (8 steps) on 16 vCPUs (AMD EPYC), summing to 31 min.", "r²SCAN+rVV10 single point with band energies, 3 runs (55 atoms, 84 k-points, bands at 83 k-points, spin-polarised): 70 to 77 s each on 16 vCPUs (AMD EPYC), summing to 3.6 min.", "Together these used 9.2 vCPU-hours."]}}